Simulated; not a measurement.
{"formula": "Ti2FeNiSb2", "space_group": "R3m", "property": "Mössbauer parameters", "of": {"nucleus": "57Fe"}, "method": {"name": "r²SCAN", "program": "dft", "known_error": "In our tests its isomer shifts missed 37 measured ones by 0.07 mm/s on average, and its splittings were typically a quarter off, but far more in FeSi, FeP and FeSe and where d orbitals are nearly degenerate."}, "notes": ["The parameters are for atoms at rest. Velocities are for the γ ray of 14.41 keV. The splitting has the sign of eQVzz, for the excited level's tabulated quadrupole moment Q of +160 mb (Stone, IAEA, INDC(NDS)-0833, 2021).", "The isomer shift is against α-iron, at room temperature, from the density at the nucleus by a straight line that is fitted to the measured shifts of 37 sites.", "Spin–orbit coupling is left out, which can move the gradients at and beside Sb. In our tests it moved some heavy elements' by next to nothing, and Bi's in Bi₂Se₃ by over half."], "caution": "The crystal's structure or ground state is in some doubt; see the notes after the results.", "values": {"sites": {"Fe": {"isomer_shift_mm_per_s": 0.02, "quadrupole_splitting_mm_per_s": 0.26, "Vzz_1e21_V_per_m2": 1.54, "asymmetry": 0, "Vzz_axis": "along c (along its bonds to Sb and Ti)"}}}, "structure": {"cell": {"a": 4.176, "c": 20.228}, "sites": [["Ti", "3a", 0, 0, 0], ["Ti", "3a", 0, 0, 0.4927], ["Fe", "3a", 0, 0, 0.1182], ["Ni", "3a", 0, 0, 0.6221], ["Sb", "3a", 0, 0, 0.2447], ["Sb", "3a", 0, 0, 0.7483]], "relaxed_in": "r²SCAN", "starting_structure": "a calculated one from the Materials Project"}, "ground_state": {"method": "r²SCAN", "program": "dft", "energy_above_hull_meV_per_atom": 0, "magnetic_order": "none"}, "notes_on_the_results": {"notes": ["By Löwdin's projections, Fe's d orbitals hold 7.17 electrons, and dxy + dx²−y² − (dxz + dyz)/2 − dz² is +0.03, with z along the axis of Vzz. These counts move charge from anions to cations, so they compare only between sites with like neighbours, and to about 0.03 electron. A positive imbalance makes Vzz more positive, but uneven p orbitals, which aren't counted, often outweigh it.", "The remaining notes are on the crystal's structure and ground state.", "Without spin–orbit coupling, a narrow gap in r²SCAN of a compound of Sb, Te, Hg or Tl can be too wide as well as too narrow."]}, "run_times": {"this_property": ["r²SCAN single point with electric field gradients (6 atoms, 392 k-points): 15 s on 4 vCPUs (AMD EPYC).", "r²SCAN single point (6 atoms, 392 k-points): 17 s on 4 vCPUs (AMD EPYC).", "Together these used 2.1 vCPU-minutes."]}}